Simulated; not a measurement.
{"formula": "WNi4Pd", "space_group": "F-43m", "property": "Bader charges", "method": {"name": "r²SCAN, with Bader's analysis of the density", "program": "our DFT code", "known_error": "In our tests on over 100 crystals, our DFT code's and VASP's mean charges of an element differed by 0.01 e in the median, and by about 0.3 e at most, in perchlorates, where our DFT code's match a calculation with all the electrons."}, "notes": ["A Bader charge is not an oxidation state: in a salt it's usually smaller, and in an alloy it also counts how the atoms share the space.", "Our own script averages the atoms' charges, and gives any maximum of the density on a bond between two like atoms of a non-metal or metalloid to those atoms.", "Electrons between the atoms, as in an electride, count as an atom's unless the density has a maximum there.", "The values leave out spin–orbit coupling."], "caution": "The crystal's structure or ground state is in some doubt; see the notes after the results.", "structure": {"cell": {"a": 6.563}, "sites": [["W", "4a", 0, 0, 0], ["Ni", "16e", 0.6251, 0.6251, 0.6251], ["Pd", "4c", 0.25, 0.25, 0.25]], "relaxed_in": "r²SCAN", "starting_structure": "a calculated one from the Alexandria database"}, "values": {"mean_charges_e": {"W": 0.98, "Ni": -0.15, "Pd": -0.38}, "mean_basin_volumes_Å3": {"W": 14.3, "Ni": 10.3, "Pd": 15.0}}, "ground_state": {"method": "r²SCAN", "program": "our DFT code", "energy_above_hull_meV_per_atom": 35, "magnetic_order": "ferromagnetic", "kind_of_order_is_decided_in_this_method": false}, "notes_on_the_results": {"notes": ["The remaining notes are on the crystal's structure and ground state.", "The magnetic order is undecided, since the lowest states are too close to rank with confidence. DFT often gives a metal weak moments that the real one lacks, so this one's may not be real."]}, "run_times": {"this_property": ["Our DFT code, r²SCAN single point with Bader charges (6 atoms, 11×11×11 k-mesh, spin-polarised): 53 s on 4 vCPUs (AMD EPYC)."]}}